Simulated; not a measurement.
{"formula": "LiGd2IrO6", "space_group": "P2_1/c", "property": "Mössbauer parameters", "of": {"nucleus": "193Ir"}, "method": {"name": "r²SCAN", "program": "dft", "known_error": "These runs use the DFT code's usual PAW data, as the ground state did."}, "notes": ["The hyperfine field rests on the calculated magnetic order, leaves out its orbital and dipolar parts, which can be as large, and isn't given as a value. It has hardly been tested at this nucleus, and may be several times off.", "Spin–orbit coupling is left out, which can move the gradients at and beside Gd and Ir. In our tests it moved some heavy elements' by next to nothing, and Bi's in Bi₂Se₃ by over half.", "The gradients are those of the magnetic state, whose order, uneven filling of the orbitals or slight distortion can give a site a gradient or an asymmetry that the structure's symmetry forbids.", "The gradient at Ir depends on how its open d shell is filled, which spin–orbit coupling, left out here, can change. In our tests on four salts of Fe with nearly degenerate d orbitals, the splittings were mostly 1.6 to 3 times too large.", "The remaining notes are on the crystal's structure and ground state.", "The ground state's two gaps alone don't show whether spin–orbit coupling has inverted the bands.", "Without a U, r²SCAN can turn an insulating oxide or halide with moments into a metal.", "The magnetic orders were compared without spin–orbit coupling, which is strong on Ir, and can change which is lowest.", "r²SCAN can give a metal moments that are too large, or that the real one lacks, and can choose the wrong order."], "caution": "The crystal's structure or ground state is in some doubt; see the notes after the results.", "structure": {"cell": {"a": 5.305, "b": 5.711, "c": 9.162, "beta": 123.47}, "sites": [["Li", "2a", 0, 0, 0], ["Gd", "4e", 0.2254, 0.0782, 0.7447], ["Ir", "2d", 0.5, 0, 0.5], ["O", "4e", 0.139, 0.1847, 0.4464], ["O", "4e", 0.2747, 0.7114, 0.4437], ["O", "4e", 0.3595, 0.0372, 0.2504]], "relaxed_in": "r²SCAN", "starting_structure": "a guess, made by putting other elements into another crystal's structure, and relaxing or resizing it with learned potentials"}, "values": {"sites": {"Ir": {"isomer_shift_mm_per_s": 0.03, "quadrupole_splitting_mm_per_s": 3.56, "Vzz_1e21_V_per_m2": 22.7, "asymmetry": 0.33, "Vzz_axis": "towards a neighbouring O", "contact_hyperfine_field_T": null}}}, "ground_state": {"method": "r²SCAN", "program": "dft", "energy_above_hull_meV_per_atom": 0, "magnetic_order": "ferrimagnetic", "kind_of_order_is_decided_in_this_method": false}, "notes_on_the_results": {"notes": ["The parameters are for atoms at rest. Velocities are for the γ ray of 73 keV. The splitting has the sign of eQVzz, for the ground level's tabulated quadrupole moment Q of +751 mb (Stone, IAEA, INDC(NDS)-0833, 2021).", "At Ir the calculation gives a contact hyperfine field of +62.3 T, counted as positive along the crystal's net spin moment.", "By Löwdin's projections in the DFT code, Ir's d orbitals hold 6.80 electrons, and dxy + dx²−y² − (dxz + dyz)/2 − dz² is +0.45, with z along the axis of Vzz. These counts move charge from anions to cations, so they compare only between sites with like neighbours, and to about 0.03 electron. A positive imbalance makes Vzz more positive, but uneven p orbitals, which aren't counted, often outweigh it.", "The isomer shift is against Ir metal, from the density at the nucleus by a straight line that is fitted to the measured shifts of 7 sites. So few sites make the known error itself unsure, and five of them are complex ions, which we calculated in salts of our own choice.", "The remaining notes are on the crystal's structure and ground state.", "The magnetic order is undecided, since the lowest states are too close to rank with confidence.", "The gap depends on the order: in r²SCAN and on the same k-points, another state, with opposed spins and no net moment, has a gap of 0.26 eV.", "By the formula's charges, its Ir has four 5d electrons, and in an octahedron spin–orbit coupling usually leaves such an ion with no moment (J = 0). So the real crystal may well have no moments on Ir, and no order of them. In our tests K₂OsBr₆ and Ba₂YIrO₆ kept their moments even with the coupling, though both are really non-magnetic (Warzanowski et al., doi:10.1103/PhysRevB.108.125120, 2023; and Hammerath et al., arXiv:1707.06027, 2017)."]}, "run_times": {"this_property": ["r²SCAN single point with electric field gradients (20 atoms, 840 k-points, spin-polarised): 2.0 min on 16 vCPUs (Intel Xeon).", "r²SCAN single point with electric field gradients on a coarser k-mesh as a check (20 atoms, 420 k-points, spin-polarised): 56 s on 16 vCPUs (Intel Xeon).", "r²SCAN single point (20 atoms, 420 k-points, spin-polarised): 2.5 min on 16 vCPUs (Intel Xeon).", "Together these used 87 vCPU-minutes."]}}